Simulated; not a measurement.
{"material": "amorphous C₄₂Si₄₂N₁₆ at 2.716 g/cm³", "nominal_atomic_percent": {"C": 42.0, "N": 16.0, "Si": 42.0}, "how_its_cells_were_made": "Learned potentials (NEPs) cooled 6 melts of about 100 atoms (starting temperature 3700 to 4400 K) at 8.2 to 39 K/ps, at the stated density. Of several coolings of each, the amorphous one of lowest energy was annealed by the learned potential PET-MAD. The amorphous ones were 6 from NEP89. VASP, in r²SCAN+rVV10 without spin, then relaxed each glass's atoms at 0 K. Springs hindered gas molecules from forming while it was hot. The density is an input. So fast a quench leaves far more dangling bonds than a real film has, and the composition may really crystallise or unmix.", "cell": "Number 1 of 6. One cell's values scatter about the glass's.", "atoms_in_the_cell": {"C": 42, "N": 16, "Si": 42}, "structure": {"method": "A learned potential's quench, last relaxed in r²SCAN+rVV10 by our DFT code.", "cubic_cell_side_angstrom": 10.527, "positions_angstrom": {"C": [[6.31, 10.36, 0.55], [1.27, 5.15, 7.1], [0.03, 4.79, 1.89], [7.58, 5.27, 8.26], [6.91, 10.24, 5.58], [9.13, 7.85, 7.67], [7.99, 6.75, 0.54], [7.17, 7.19, 1.58], [9.9, 9.0, 2.67], [6.64, 6.64, 5.77], [8.5, 2.82, 7.42], [7.37, 10.45, 8.32], [1.54, 5.4, 3.8], [9.92, 3.59, 1.81], [6.18, 8.93, 3.03], [2.38, 4.73, 10.19], [6.43, 7.67, 8.93], [0.55, 5.74, 2.91], [6.45, 2.32, 9.39], [7.4, 8.43, 2.25], [3.65, 7.57, 10.13], [9.39, 0.51, 5.15], [10.43, 4.0, 9.53], [3.46, 3.77, 2.14], [4.44, 7.85, 0.83], [1.17, 7.79, 8.16], [8.26, 10.35, 5.78], [10.44, 5.71, 7.36], [4.05, 6.21, 7.8], [8.65, 9.12, 1.81], [10.37, 7.13, 7.73], [9.04, 1.27, 10.41], [5.4, 5.28, 0.22], [5.44, 5.76, 3.38], [0.48, 7.34, 0.46], [1.4, 1.82, 1.0], [1.48, 0.31, 4.01], [3.81, 1.69, 10.16], [4.35, 6.27, 4.39], [7.67, 3.73, 3.99], [5.69, 3.07, 8.56], [8.84, 3.22, 4.46]], "N": [[2.18, 10.31, 6.75], [8.04, 1.33, 2.61], [4.8, 1.41, 6.87], [3.19, 3.27, 5.16], [3.47, 10.3, 1.79], [5.71, 4.1, 5.93], [2.14, 8.1, 3.1], [0.65, 2.32, 6.05], [4.09, 9.74, 4.56], [5.98, 2.67, 1.54], [5.57, 1.69, 4.14], [4.64, 9.18, 7.32], [2.6, 2.97, 7.87], [2.64, 7.69, 5.79], [1.89, 9.84, 9.78], [10.42, 10.49, 7.58]], "Si": [[1.29, 9.71, 8.12], [1.81, 8.08, 9.95], [7.51, 6.96, 7.44], [5.58, 1.54, 0.23], [6.66, 5.07, 4.65], [5.07, 4.1, 1.6], [5.77, 7.51, 4.29], [9.25, 4.44, 8.17], [1.22, 1.82, 2.92], [6.87, 5.99, 9.81], [9.45, 2.29, 3.02], [4.69, 7.87, 8.47], [6.74, 2.36, 3.02], [0.59, 7.64, 2.38], [2.33, 6.71, 7.18], [4.06, 2.22, 8.37], [10.29, 10.37, 3.69], [1.92, 3.4, 6.35], [5.0, 9.42, 1.5], [8.07, 1.6, 8.92], [1.58, 4.11, 8.7], [4.91, 5.79, 6.2], [7.07, 9.28, 9.66], [10.26, 2.53, 0.27], [4.76, 2.5, 5.48], [6.84, 3.8, 7.39], [8.9, 9.72, 7.45], [3.87, 5.72, 9.74], [0.63, 5.39, 0.22], [2.57, 0.49, 0.37], [8.12, 0.33, 1.17], [5.72, 10.41, 4.23], [9.46, 2.36, 5.92], [5.88, 10.46, 7.12], [5.44, 6.56, 1.62], [3.38, 9.27, 6.09], [9.21, 8.08, 0.23], [2.44, 3.72, 3.59], [2.77, 9.75, 3.31], [0.79, 0.54, 5.98], [2.63, 6.88, 4.24], [2.76, 3.08, 0.64]]}}, "density": {"method": "It's an input.", "g_per_cm3": 2.72}, "pressure": {"method": "The static pressure at that density, in r²SCAN+rVV10 by our DFT code.", "known_error": "It was within 1.5 GPa of VASP's in 19 films. It depends on the quench, and isn't a prediction of a deposited film's stress.", "gpa": -3.0}, "thermal_conductivity": {"method": "Calculated by the harmonic theory of Allen and Feldman, in r²SCAN+rVV10 without spin, by our plane-wave PAW DFT code. That relaxed the cell's atoms again at its volume, to 0.003 eV/Å, and found its force constants by perturbation theory, at 500 eV and the k-point (¼, ¼, ¼). They were interpolated to 4×4×4 wavevectors. The long-ranged forces of the Born charges are left out in this cell, where the filled and empty levels at that k-point, which may be a defect's, lie within 0.5 eV, and the levels there are smeared by 0.05 eV. A mode's diffusivity sums its couplings to the others by the heat flux, and we gave that sum's delta function a Gaussian's standard deviation of 1.8 meV, which is four spacings of the lower half of the modes. The modes have Bose–Einstein statistics, and the structure is frozen at every temperature. Anharmonicity, the long free paths of sound waves, any electrons' heat and a film's interfaces are left out.", "known_error": "It failed its check, and can read far too low. For 17 films of silicon nitride, silicon and carbon at room temperature, it gave a median 0.7 of the measured value, and 0.4 to 1.0 for eight in ten. It told them apart no better than one constant does. Hydrogenated silicon came out at a third of the measured value, and a bulk diamond-like carbon at under a tenth. Three carbon films read 0.8 to 1.5 at room temperature, and 0.4 to 0.9 at 100 K.", "cautions": ["Some of these results are doubtful; see the notes after them."], "at_300_k_w_per_m_k": 1.22, "along_x_y_and_z_at_300_k_w_per_m_k": [1.21, 1.21, 1.22], "by_temperature_w_per_m_k": {"100 K": 0.476, "150 K": 0.761, "200 K": 0.968, "250 K": 1.11, "300 K": 1.22, "400 K": 1.34, "500 K": 1.41, "600 K": 1.46}, "notes_on_the_results": {"cautions": ["In this cell, halving or doubling the Gaussian changes the value at 100 K by 21%."]}}, "run_times": ["r²SCAN+rVV10 relaxation, perturbation theory and Allen–Feldman sums in our DFT code (100 atoms): 414 s on 16 vCPUs (AMD EPYC)."]}